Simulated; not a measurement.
{"formula": "KGdS2", "space_group": "R-3m", "property": "dielectric response", "method": {"name": "r²SCAN+rVV10 finite displacements for the vibrations and the Born charges, by forces and Berry phases, and HSE06 perturbation theory for the electronic permittivity, at 0 K, in its magnetic order and averaged over that order's domains", "program": "dft", "known_error": "In our tests of this method on magnetic insulators in which HSE06 gave a value, most of them with a U, the electronic permittivity was typically 5% from the measured one (12 crystals, whose mean errors reached 10%), and the static one typically 7% (15, many measured at room temperature, whose mean errors reached 21%)."}, "notes": ["Perturbation theory here doesn't take r²SCAN with spin, so the electronic permittivity is HSE06's, on the same structure.", "The indices and the reflectance, at normal incidence, hold well below the gap and above the vibrations, and the polarisability is by Clausius and Mossotti's relation. A single permittivity is a mean over directions, and the single index and the reflectance follow from the mean electronic permittivity. The principal indices are listed lowest first, and the birefringence is their spread.", "Tensors have x along a and y in the plane of a and b, and a Born tensor is that of the atom at its site's listed position, with a row for each direction of the field.", "The listed frequencies are harmonic, at Γ and transverse, with each degenerate set given once. Stability away from Γ wasn't calculated.", "The remaining notes are on the crystal's structure and ground state.", "The gap in r²SCAN+rVV10 is typically 20 to 30% too narrow, by our tests.", "r²SCAN+rVV10 can choose the wrong magnetic order, or give one to a crystal that really has none."], "structure": {"cell": {"a": 4.07, "c": 21.799}, "sites": [["K", "3a", 0, 0, 0], ["Gd", "3b", 0, 0, 0.5], ["S", "6c", 0, 0, 0.2353]], "relaxed_in": "r²SCAN+rVV10", "starting_structure": "a measured one from the Crystallography Open Database"}, "values": {"static_permittivity": 11.1, "electronic_permittivity": 4.4, "ionic_permittivity": 6.71, "refractive_index": 2.1, "principal_refractive_indices": [1.929, 2.176, 2.176], "birefringence": 0.247, "reflectance_below_the_gap": 0.125, "electronic_polarisability_Å3_per_formula_unit": 13.2, "static_permittivity_tensor": [[13.2, 0, 0], [0, 13.2, 0], [0, 0, 6.87]], "electronic_permittivity_tensor": [[4.74, 0, 0], [0, 4.74, 0], [0, 0, 3.72]], "born_charges_e": [{"site": "K", "mean": 1.22, "tensor": [[1.0, 0, 0], [0, 1.0, 0], [0, 0, 1.66]]}, {"site": "Gd", "mean": 3.51, "tensor": [[4.31, 0, 0], [0, 4.31, 0], [0, 0, 1.91]]}, {"site": "S", "mean": -2.37, "tensor": [[-2.66, 0, 0], [0, -2.66, 0], [0, 0, -1.78]]}], "infrared_active_frequencies_cm-1": [104, 168, 182, 238], "permittivity_that_each_adds": [0.19, 0.48, 5.48, 0.57], "other_optical_frequencies_cm-1": [212, 271], "highest_polar_longitudinal_frequency_cm-1": 302}, "ground_state": {"method": "r²SCAN+rVV10", "program": "dft", "energy_above_hull_meV_per_atom": 0, "magnetic_order": "antiferromagnetic"}, "notes_on_the_results": {"notes": ["Of the 6.71 that the ions add to the mean permittivity, 5.48 comes from the vibration at 182 cm⁻¹ (kinetic energy 75% S and 16% Gd) and 0.57 from that at 238 cm⁻¹ (71% S and 29% Gd). The lowest vibration that adds 0.1 or more is at 104 cm⁻¹ (76% K and 24% Gd), and adds 0.19. The polar vibrations' mean frequency, weighted by what each adds and taken over inverse squares, is 179 cm⁻¹.", "The lowest optical vibration's kinetic energy is 76% K and 24% Gd, and the highest one's 100% S.", "The structure's symmetry forbids piezoelectricity.", "For comparison, the crystal was relaxed again and calculated wholly in PBEsol, without dispersion forces. Its volume there is 1.8% smaller. Its gap on the k-mesh is then 2.00 eV. That gives a mean electronic permittivity of 5.23 and a static one of 12.6, with the lowest vibration at 98 cm⁻¹. That relaxation, and any run in PBEsol with phonons or Berry phases, count in this record's times, but not in its values.", "The remaining notes are on the crystal's structure and ground state.", "An estimate puts this formula's other structure higher. It rests on a stored DFT result in the DFT code's r²SCAN, shifted by a fit to the scale of the DFT code's r²SCAN+rVV10. Only the shift depends on a structure that a learned potential relaxed."]}, "run_times": {"this_property": ["r²SCAN+rVV10 finite-difference Γ-point phonons with their ground state (8 atoms, 80 k-points, spin-polarised): 63 s on 16 vCPUs (AMD EPYC).", "r²SCAN+rVV10 single point with Berry-phase polarisation, 5 runs (8 atoms, 112 k-points, spin-polarised): 15 to 30 s each on 4 vCPUs (AMD EPYC), summing to 2.2 min.", "r²SCAN+rVV10 single point with Berry-phase polarisation, 4 runs (8 atoms, 112 k-points, spin-polarised): 13 to 17 s each on 16 vCPUs (AMD EPYC), summing to 60 s.", "HSE06 single point (8 atoms, 24 k-points, spin-polarised): 12 s on 16 vCPUs (AMD EPYC).", "HSE06 DFPT permittivity and Born charges with their ground state (8 atoms, 24 k-points, 128-point k-mesh for the field's response in a reduced basis, 192-point k-mesh for the sum of the electric susceptibility, 12-point k-mesh for the exact exchange in that response, spin-polarised): 28 min on 32 vCPUs (AMD EPYC).", "PBEsol single point, 2 runs (8 atoms, spin-polarised): 8 s (50 k-points) and 17 s (200 k-points) on 4 vCPUs (AMD EPYC).", "PBEsol relaxation (8 atoms, 50 k-points, spin-polarised, 5 steps): 13 s on 4 vCPUs (AMD EPYC).", "PBEsol single point with band energies (8 atoms, 200 k-points, bands at 115 k-points, spin-polarised): 9 s on 16 vCPUs (AMD EPYC).", "PBEsol single point with band energies (8 atoms, 200 k-points, bands at 21 k-points, spin-polarised): 19 s on 4 vCPUs (AMD EPYC).", "PBEsol DFPT Γ-point phonons, permittivity and Born charges with their ground state (8 atoms, 80 k-points, further k-points of its own for the field's response, spin-polarised): 41 s on 16 vCPUs (AMD EPYC).", "Together these used 16 vCPU-hours."]}}